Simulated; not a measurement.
{"formula": "K3MnPu2S6", "space_group": "C2/m", "property": "band gap", "method": {"name": "HSE06, without phonons or spin–orbit coupling", "program": "The DFT code, with its own PAW data", "known_error": "We have no test on such magnets, and in our tests on four magnetic dioxides of actinides HSE06 missed the measured gap by 0.3 eV on average."}, "notes": ["HSE06 can hold up moments and open a false gap in a compound that is really a metal, as many with one d electron or a mixed valence are.", "HSE06 with spin–orbit coupling isn't set up here for magnets.", "Spin–orbit coupling, which is left out, splits a partly filled f shell, and may change this gap markedly.", "The remaining notes are on the crystal's structure and ground state.", "A partly filled 5f shell has several states in r²SCAN, and a calculation can end in one that is up to 0.1 eV per atom above the lowest, with another gap and another ranking of the magnetic orders.", "Without a U, r²SCAN+rVV10 can turn an insulating sulfide or selenide with moments into a metal, as r²SCAN did GaV₄S₈ in our tests, though most such metals had no gap in HSE06 either.", "r²SCAN+rVV10 can give a metal moments that are too large, or that the real one lacks, and can choose the wrong order."], "caution": "The crystal's structure or ground state is in some doubt; see the notes after the results.", "values": {"band_gap_eV": 1.02, "gap_type": null, "least_direct_gap_eV": null, "band_gap_with_spin_orbit_eV": null}, "structure": {"cell": {"a": 6.904, "b": 12.033, "c": 7.596, "beta": 107.82}, "sites": [["K", "2a", 0, 0, 0], ["K", "4g", 0, 0.3342, 0], ["Mn", "2d", 0, 0.5, 0.5], ["Pu", "4h", 0, 0.1668, 0.5], ["S", "4i", 0.2397, 0, 0.6999], ["S", "8j", 0.2294, 0.3374, 0.7006]], "relaxed_in": "r²SCAN+rVV10", "starting_structure": "a calculated one from the Alexandria database"}, "ground_state": {"method": "r²SCAN+rVV10", "program": "dft", "energy_above_hull_meV_per_atom": 17, "band_gap_eV": 0.0, "band_gap_with_spin_orbit_eV": 0.0, "magnetic_order": "ferromagnetic", "kind_of_order_is_decided_in_this_method": false}, "notes_on_the_results": {"notes": ["By itself the majority spin has a gap of 1.02 eV, and the minority spin one of 3.91.", "The band edges were sought over the whole zone, but the least direct gap wasn't.", "HSE06's state is the lowest that the DFT code found in a search among other orbitals, spin states and valences, in the ground state's cell and magnetic order.", "It lies 5.2 meV per atom below the state that HSE06 reaches without a search, which over the whole zone has no gap, or one under 0.05 eV.", "Atoms of Pu whose moments are alike in size in r²SCAN+rVV10, at about 4.43 μB, have from 4.36 to 4.79 μB in it.", "Its electrons have less symmetry than the structure, which wasn't relaxed in that state.", "A distortion would probably widen the gap.", "The search can miss a lower state, and doesn't try orders of the charges or orbitals that need a larger cell.", "The gap is from a k-mesh of 64 points, and changes by under 1% on one of 216.", "The structure was relaxed as a metal's, since r²SCAN+rVV10 leaves it no gap.", "The remaining notes are on the crystal's structure and ground state.", "The ground state's moments on plutonium are the spins alone, without the orbital moments that spin–orbit coupling brings. The real moments on plutonium, and their order, may be quite different, or they may vanish.", "The magnetic order is undecided, since the lowest states are too close to rank with confidence.", "A distortion to a lower symmetry shifts atoms by up to 0.02 Å, which is averaged out in the structure that is given.", "The ground state's Fermi level lies about 0.2 eV above a gap of about 0.3 eV, with 1 electron between them for every 12 atoms. r²SCAN puts the filled 5f levels of plutonium too high and the empty ones too low, which can close a gap, and then makes its magnetic order unreliable."]}, "run_times": {"this_property": ["HSE06 single point (12 atoms, 4×4×4 k-mesh, spin-polarised): 51 s on 16 vCPUs (Intel Xeon).", "HSE06 search for a lower state of the electrons (12 atoms, 4×4×4 k-mesh, spin-polarised): 15 min on 16 vCPUs (Intel Xeon).", "HSE06 single point with a search for the band edges (12 atoms, 4×4×4 k-mesh, spin-polarised): 64 s on 16 vCPUs (Intel Xeon).", "HSE06 single point with a search for the band edges, on a denser k-mesh (12 atoms, 6×6×6 k-mesh, spin-polarised): 5.1 min on 16 vCPUs (Intel Xeon).", "HSE06 single point, repeated for the band edges of the state without a search (12 atoms, 4×4×4 k-mesh, spin-polarised): 1.7 min on 16 vCPUs (Intel Xeon).", "HSE06 single point for the band edges of the state without a search (12 atoms, 4×4×4 k-mesh, spin-polarised): 85 s on 16 vCPUs (Intel Xeon).", "Together these used 6.8 vCPU-hours."]}}